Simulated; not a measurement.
{"material": "amorphous SiO₂/largely crystalline HfO₂ with an oxide layer of 75% Mo and 25% Pb", "family": "dipole layers between amorphous silica and largely crystalline hafnia", "design": {"dopant": "Mo", "codopant": "Pb", "share": 25}, "added_cations_1e14_per_cm2": {"Mo": 5.44, "Pb": 1.81}, "method": "Learned potentials made this structure. NEP89 quenched the two films, and PET-MAD relaxed them, and then, with every mass set to 25 u, melted the middle of the stack at 5000 K, held it at 3200 K for 4.5 ps, cooled it to 1400 K in 9 ps and then to 100 K, and relaxed it. r²SCAN at 500 eV (PAW, Γ point, dipole correction) then relaxed it for up to 12 steps, towards 0.12 eV/Å. Atoms tagged 0 stayed where the potentials put them, and those tagged 2 moved as one body. The undoped stacks' and crystalline oxides' values were calculated beforehand in the DFT code, with the same PAW files. A threshold shift is the vacuum step of a blank, which is the same stack with a layer of HfO₂, less this stack's.", "check_against_measurements": "This method missed its check: for six elements, differences between mean shifts were 0.32 V off, where 0.25 was allowed and predicting no change gives 0.44. That supports a large change's direction, and not its size. The other quantities are unchecked. No measured shift was compared for Mo. No measured shift was compared for Pb.", "limits": "There is no silicon channel, gate metal or fixed charge, and the layer was put at the interface by hand. The potentials have no explicit long-range electrostatics. PET-MAD's energies favour large dipoles more than r²SCAN's do, so it probably exaggerates differences between layers. The slab's free faces can set its gap. The melt's height is fixed by an assumed volume for each oxide, which the added thickness mostly repeats.", "note": "This is one small glass. Its step scatters from glass to glass by 0.6 to 1.2 V, depending on the layer, so only the mean of many is a prediction. A state's shares are as the DFT code divides it among the atoms, and another division would give other shares.", "zero_of_the_shifts": "The blank only adds HfO₂ to HfO₂, which should shift nothing, yet its vacuum step lies 0.26 ± 0.05 V from that of the stack with no layer, for an unknown cause. So the zero of these shifts is unsure by about that much, and those from the blank were mostly more negative than the measured ones.", "threshold_shift_of_all_cells_V": {"mean": -0.467, "standard_error": 0.072, "cells": 124, "mean_from_the_stack_with_no_layer": -0.209}, "r2SCAN": {"vacuum_step_hafnia_less_silica_eV": -0.423, "slab_gap_eV": 2.224, "highest_filled_state_shares": {"Si": 0.0, "O": 0.95, "Hf": 0.05, "Mo": 0.0, "Pb": 0.0}, "lowest_empty_state_shares": {"Si": 0.02, "O": 0.35, "Hf": 0.02, "Mo": 0.6, "Pb": 0.01}, "threshold_shift_V": -0.817, "largest_force_left_eV_per_angstrom": 0.079, "dopants": {"Mo": {"effective_coordination_number": 4.11, "oxygen_bond_angstrom": 1.802, "share_of_its_oxygens_on_Si": 0.08, "share_of_its_oxygens_on_Hf": 0.56}, "Pb": {"effective_coordination_number": 3.6, "oxygen_bond_angstrom": 2.354, "share_of_its_oxygens_on_Si": 0.38, "share_of_its_oxygens_on_Hf": 0.25}}, "Si_O_Si_bridges": 46, "oxygens_on_one_Si": 4, "O_O_bonds": 0}, "structure_from_the_learned_potentials": {"cell_angstrom": [10.5, 10.5, 31.0], "elements": "Si Si O O O O Si Si O Si Si Si O O Si O O O O O Si Si Si O Si Si O O Si Si O Si O O O O O Si Si O O O O O O O O O O O Si O Si O O O Si O O O Si O O O O O O O O Si Si O O O O O Hf Hf Hf O O O Hf O O O O O Hf O Hf O Hf O O O O Hf O O Hf O Hf Hf Hf O O Hf Hf O Hf O O O O O Hf O O O O O Hf Hf Hf O Hf O Hf O O O O O O Hf O O O O O Hf O Hf O O O Mo Pb Mo O O O O O O O O O Pb O O O O Mo O Mo Mo O O O Mo", "tags": "1110111010001000001010101001111100010000111001100100101001011110011001011121111112121222212121211222122211121122221211122121211222111122222211211111111111111111111111111111", "positions_angstrom": [[1.823, 0.331, 12.299], [8.206, 0.982, 9.396], [1.974, 5.736, 9.811], [2.651, 1.291, 7.434], [3.1, 10.242, 13.123], [0.128, 4.007, 16.965], [4.184, 9.157, 12.533], [8.625, 1.405, 6.325], [6.93, 7.788, 12.959], [2.862, 2.906, 7.365], [1.826, 6.92, 8.717], [10.411, 3.842, 6.275], [6.586, 1.916, 14.99], [6.499, 3.457, 7.598], [7.624, 4.631, 7.642], [4.256, 3.054, 6.443], [7.015, 5.874, 6.818], [8.949, 10.359, 5.902], [5.612, 9.796, 12.038], [7.37, 8.236, 5.776], [9.541, 0.28, 11.826], [3.783, 0.12, 7.472], [2.409, 4.206, 10.139], [3.461, 9.398, 6.44], [7.046, 9.02, 11.912], [7.291, 8.768, 8.983], [8.755, 1.414, 7.968], [8.047, 3.906, 13.965], [9.145, 4.776, 13.097], [7.582, 3.947, 10.466], [0.127, 4.063, 13.077], [4.925, 4.421, 11.962], [2.096, 7.242, 5.571], [6.136, 8.044, 8.092], [7.091, 1.838, 5.838], [5.2, 3.608, 13.344], [9.135, 4.276, 7.188], [0.604, 6.722, 6.059], [6.324, 7.329, 6.629], [3.176, 3.6, 8.823], [9.71, 1.877, 12.094], [0.37, 10.111, 12.508], [7.793, 2.353, 10.153], [7.843, 4.937, 9.206], [9.776, 2.42, 5.693], [7.367, 8.244, 10.51], [1.598, 8.371, 9.422], [1.421, 3.504, 6.858], [3.222, 7.095, 7.894], [8.568, 4.562, 11.585], [3.409, 7.758, 6.416], [8.639, 8.682, 8.023], [5.624, 6.89, 13.467], [4.869, 7.239, 5.907], [3.504, 8.547, 11.188], [10.0, 7.893, 5.794], [8.78, 8.806, 6.375], [2.096, 0.191, 10.712], [7.026, 10.352, 9.23], [5.049, 6.001, 12.256], [0.515, 2.857, 12.09], [6.024, 4.016, 10.872], [1.079, 3.384, 10.648], [5.224, 0.85, 7.247], [3.758, 9.966, 8.933], [9.291, 6.227, 13.695], [3.449, 4.128, 11.379], [0.204, 5.249, 5.438], [0.657, 6.54, 7.676], [2.733, 9.369, 10.014], [5.748, 2.313, 6.726], [9.394, 0.209, 10.214], [1.704, 1.901, 12.712], [8.886, 7.799, 19.649], [7.908, 2.474, 25.557], [6.078, 2.486, 21.883], [10.253, 7.837, 21.476], [10.317, 4.372, 21.3], [4.888, 7.674, 21.412], [9.057, 6.426, 17.064], [8.687, 2.495, 18.406], [2.659, 5.978, 25.55], [2.224, 6.029, 19.933], [10.35, 2.477, 25.499], [6.231, 9.47, 21.919], [7.91, 5.972, 25.552], [2.652, 9.478, 25.554], [10.304, 7.729, 23.543], [9.055, 7.726, 25.129], [5.55, 9.398, 17.892], [6.468, 9.474, 24.029], [8.356, 3.828, 21.022], [9.056, 0.723, 25.131], [1.08, 6.046, 21.835], [7.581, 4.22, 23.74], [3.602, 0.786, 19.191], [3.762, 7.586, 19.418], [3.802, 0.725, 25.13], [5.054, 0.724, 23.545], [7.583, 0.721, 23.743], [4.583, 0.567, 21.47], [5.055, 7.723, 23.542], [3.802, 7.727, 25.126], [3.805, 4.226, 25.131], [7.492, 9.565, 20.275], [3.741, 9.316, 21.455], [9.07, 6.185, 21.805], [1.219, 5.979, 24.023], [7.103, 2.609, 20.097], [10.167, 0.916, 16.623], [6.468, 5.973, 24.028], [7.582, 7.725, 23.741], [5.054, 4.224, 23.546], [10.306, 0.725, 23.544], [0.472, 2.478, 21.836], [10.351, 5.978, 25.496], [7.689, 6.025, 20.429], [3.427, 2.21, 21.698], [1.365, 4.292, 19.921], [2.332, 7.729, 23.735], [2.334, 0.728, 23.738], [5.736, 6.394, 17.511], [6.468, 2.471, 24.03], [4.4, 3.876, 21.613], [1.216, 9.478, 24.024], [0.935, 9.527, 21.925], [10.253, 0.634, 21.444], [10.346, 9.478, 25.499], [1.219, 2.477, 24.026], [2.657, 2.478, 25.555], [9.566, 5.37, 19.361], [6.262, 5.956, 21.883], [0.916, 7.636, 19.814], [6.015, 0.579, 19.925], [5.093, 9.474, 25.497], [9.056, 4.222, 25.127], [5.099, 2.474, 25.503], [5.101, 5.978, 25.502], [7.904, 9.474, 25.562], [2.333, 4.227, 23.74], [10.394, 8.737, 17.395], [5.36, 4.343, 17.863], [10.305, 4.223, 23.541], [8.841, 4.453, 17.707], [8.944, 9.396, 21.621], [4.845, 3.755, 15.95], [6.241, 6.064, 14.677], [1.915, 4.41, 17.118], [8.223, 7.485, 15.07], [4.669, 7.772, 17.87], [7.131, 4.628, 18.957], [8.42, 1.065, 20.58], [4.201, 0.71, 16.476], [6.399, 7.73, 20.008], [7.206, 4.22, 16.482], [3.537, 7.884, 16.641], [5.1, 3.658, 19.802], [2.508, 2.768, 17.27], [8.192, 10.132, 18.276], [3.251, 2.36, 15.032], [3.722, 5.848, 21.294], [2.324, 4.757, 15.494], [8.226, 10.024, 12.413], [5.936, 2.223, 17.981], [10.23, 7.294, 18.26], [4.48, 8.051, 13.674], [4.902, 0.716, 18.066], [9.506, 0.837, 18.171], [0.285, 0.542, 19.395], [3.422, 5.13, 18.211], [1.219, 6.258, 17.843], [6.451, 3.586, 14.865]]}, "structure_after_r2SCAN": {"cell_angstrom": [10.5, 10.5, 31.0], "elements": "Si Si O O O O Si Si O Si Si Si O O Si O O O O O Si Si Si O Si Si O O Si Si O Si O O O O O Si Si O O O O O O O O O O O Si O Si O O O Si O O O Si O O O O O O O O Si Si O O O O O Hf Hf Hf O O O Hf O O O O O Hf O Hf O Hf O O O O Hf O O Hf O Hf Hf Hf O O Hf Hf O Hf O O O O O Hf O O O O O Hf Hf Hf O Hf O Hf O O O O O O Hf O O O O O Hf O Hf O O O Mo Pb Mo O O O O O O O O O Pb O O O O Mo O Mo Mo O O O Mo", "tags": "1110111010001000001010101001111100010000111001100100101001011110011001011121111112121222212121211222122211121122221211122121211222111122222211211111111111111111111111111111", "positions_angstrom": [[1.851, 0.3, 12.323], [8.221, 0.972, 9.4], [1.978, 5.732, 9.804], [2.651, 1.291, 7.434], [3.116, 10.175, 13.134], [0.146, 3.827, 17.16], [4.205, 9.098, 12.537], [8.625, 1.405, 6.325], [7.0, 7.794, 13.025], [2.862, 2.906, 7.365], [1.826, 6.92, 8.717], [10.411, 3.842, 6.275], [6.533, 1.871, 15.007], [6.499, 3.457, 7.598], [7.624, 4.631, 7.642], [4.256, 3.054, 6.443], [7.015, 5.874, 6.818], [8.949, 10.359, 5.902], [5.63, 9.749, 12.057], [7.37, 8.236, 5.776], [9.575, 0.255, 11.811], [3.783, 0.12, 7.472], [2.445, 4.216, 10.16], [3.461, 9.398, 6.44], [7.076, 8.994, 11.939], [7.291, 8.768, 8.983], [8.755, 1.414, 7.968], [8.029, 3.861, 14.001], [9.138, 4.721, 13.135], [7.599, 3.936, 10.476], [0.123, 4.012, 13.117], [4.979, 4.412, 12.003], [2.096, 7.242, 5.571], [6.136, 8.044, 8.092], [7.091, 1.838, 5.838], [5.213, 3.641, 13.416], [9.135, 4.276, 7.188], [0.604, 6.722, 6.059], [6.324, 7.329, 6.629], [3.176, 3.6, 8.823], [9.762, 1.847, 12.076], [0.394, 10.075, 12.5], [7.836, 2.35, 10.148], [7.843, 4.937, 9.206], [9.776, 2.42, 5.693], [7.375, 8.24, 10.514], [1.604, 8.372, 9.422], [1.421, 3.504, 6.858], [3.222, 7.095, 7.894], [8.573, 4.545, 11.61], [3.409, 7.758, 6.416], [8.639, 8.682, 8.023], [5.701, 6.873, 13.5], [4.869, 7.239, 5.907], [3.529, 8.517, 11.175], [10.0, 7.893, 5.794], [8.78, 8.806, 6.375], [2.126, 0.178, 10.734], [7.026, 10.352, 9.23], [5.2, 5.99, 12.252], [0.561, 2.829, 12.127], [6.047, 3.944, 10.902], [1.138, 3.379, 10.698], [5.224, 0.85, 7.247], [3.758, 9.966, 8.933], [9.295, 6.167, 13.746], [3.501, 4.179, 11.386], [0.204, 5.249, 5.438], [0.657, 6.54, 7.676], [2.749, 9.358, 10.023], [5.748, 2.313, 6.726], [9.416, 0.189, 10.197], [1.738, 1.863, 12.76], [8.893, 7.61, 19.838], [7.921, 2.28, 25.8], [6.11, 2.297, 22.108], [10.269, 7.647, 21.72], [10.326, 4.178, 21.537], [4.894, 7.495, 21.652], [9.11, 6.253, 17.239], [8.696, 2.334, 18.633], [2.671, 5.784, 25.794], [2.22, 5.835, 20.171], [10.363, 2.282, 25.743], [6.253, 9.297, 22.15], [7.923, 5.778, 25.795], [2.664, 9.283, 25.798], [10.316, 7.535, 23.786], [9.067, 7.531, 25.373], [5.572, 9.221, 18.133], [6.48, 9.279, 24.273], [8.351, 3.672, 21.215], [9.068, 0.528, 25.375], [1.09, 5.852, 22.075], [7.594, 4.026, 23.984], [3.622, 0.656, 19.358], [3.769, 7.396, 19.649], [3.815, 0.53, 25.373], [5.067, 0.529, 23.788], [7.596, 0.527, 23.987], [4.624, 0.404, 21.719], [5.067, 7.528, 23.786], [3.815, 7.532, 25.37], [3.817, 4.031, 25.375], [7.497, 9.385, 20.495], [3.774, 9.152, 21.671], [9.075, 5.998, 22.021], [1.231, 5.784, 24.267], [7.113, 2.432, 20.301], [10.17, 0.745, 16.873], [6.481, 5.778, 24.272], [7.595, 7.531, 23.985], [5.067, 4.03, 23.79], [10.318, 0.53, 23.787], [0.462, 2.288, 22.074], [10.364, 5.783, 25.74], [7.694, 5.822, 20.652], [3.477, 2.051, 21.93], [1.378, 4.097, 20.17], [2.345, 7.535, 23.979], [2.346, 0.534, 23.982], [5.73, 6.228, 17.696], [6.48, 2.276, 24.273], [4.455, 3.714, 21.842], [1.228, 9.284, 24.268], [0.939, 9.331, 22.165], [10.261, 0.442, 21.681], [10.359, 9.284, 25.742], [1.232, 2.283, 24.27], [2.67, 2.283, 25.799], [9.567, 5.179, 19.556], [6.268, 5.745, 22.11], [0.918, 7.435, 20.053], [6.031, 0.417, 20.135], [5.106, 9.279, 25.741], [9.068, 4.028, 25.37], [5.112, 2.279, 25.747], [5.113, 5.783, 25.746], [7.916, 9.28, 25.806], [2.346, 4.033, 23.984], [10.451, 8.565, 17.655], [5.357, 4.175, 18.059], [10.318, 4.029, 23.785], [8.852, 4.282, 17.897], [8.954, 9.203, 21.828], [4.869, 3.679, 16.087], [6.265, 6.052, 14.743], [1.918, 4.268, 17.302], [8.261, 7.331, 15.227], [4.669, 7.602, 18.106], [7.135, 4.477, 19.11], [8.44, 0.888, 20.803], [4.237, 0.533, 16.661], [6.404, 7.544, 20.24], [7.272, 4.098, 16.569], [3.531, 7.753, 16.886], [5.14, 3.494, 20.015], [2.558, 2.623, 17.403], [8.205, 9.961, 18.517], [3.32, 2.204, 15.248], [3.734, 5.667, 21.524], [2.303, 4.67, 15.694], [8.244, 10.029, 12.392], [5.957, 2.065, 18.15], [10.223, 7.115, 18.489], [4.509, 7.992, 13.673], [4.926, 0.546, 18.259], [9.519, 0.672, 18.426], [0.312, 0.373, 19.635], [3.438, 4.932, 18.422], [1.235, 6.056, 18.094], [6.456, 3.549, 14.959]]}, "run_times": ["melt and quench of 2 cells with the learned potential PET-MAD, 64 runs (172 atoms): 2,298 to 9,386 s each on 4 vCPUs (AMD EPYC, Intel Xeon).", "r²SCAN relaxation, 128 runs (172 atoms): 112 to 1,208 s each on 16 vCPUs (AMD EPYC, Intel Xeon).", "HSE06 single point, 4 runs (172 atoms): 526 to 946 s each on 16 vCPUs (AMD EPYC, Intel Xeon)."]}